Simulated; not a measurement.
{"formula": "CsSrSbCl6", "space_group": "P312", "property": "Mössbauer parameters", "of": {"nucleus": "121Sb"}, "method": {"name": "r²SCAN+rVV10", "program": "dft", "known_error": "In our tests its isomer shifts missed 16 measured ones by 0.5 mm/s on average, and its quadrupole couplings missed 83 measured ones of various elements, three of them Sb's, by 10% in the median."}, "notes": ["The parameters are for atoms at rest. Velocities are for the γ ray of 37.13 keV. The coupling is eQVzz, for the ground level's tabulated quadrupole moment Q of −543 mb (Stone, IAEA, INDC(NDS)-0833, 2021).", "The isomer shift is against InSb, from the density at the nucleus by a straight line that is fitted to the measured shifts of 16 sites. In our tests that line put InSb itself at +0.47 mm/s, and not at zero. How well it ranks similar crystals hasn't been tested.", "Spin–orbit coupling is left out, which can move the gradients at and beside Sb. In our tests it moved some heavy elements' by next to nothing, and Bi's in Bi₂Se₃ by over half.", "The remaining notes are on the crystal's structure and ground state.", "The gap of a halide in r²SCAN+rVV10 is typically 25 to 35% too narrow, by our tests.", "With spin–orbit coupling a gap in r²SCAN+rVV10 is usually too narrow, so it needn't be nearer the real one than the gap without."], "structure": {"cell": {"a": 7.307, "c": 7.203}, "sites": [["Cs", "1a", 0, 0, 0], ["Sr", "1d", "1/3", "2/3", 0.5], ["Sb", "1f", "2/3", "1/3", 0.5], ["Cl", "6l", 0.3877, 0.0224, 0.716]], "relaxed_in": "r²SCAN+rVV10", "starting_structure": "a calculated one from the Alexandria database"}, "values": {"sites": {"Sb": {"isomer_shift_mm_per_s": -10.83, "quadrupole_coupling_mm_per_s": 0.07, "Vzz_1e21_V_per_m2": -0.166, "asymmetry": 0, "Vzz_axis": "along c"}}}, "ground_state": {"method": "r²SCAN+rVV10", "program": "dft", "energy_above_hull_meV_per_atom": 89, "magnetic_order": "none"}, "notes_on_the_results": {"notes": ["By Löwdin's projections, Sb's valence shell holds 1.96 s and 1.88 p electrons, of which the p orbital along the axis of Vzz holds 0.63 electrons, and the two across it 0.63 each on average. These counts move charge from anions to cations, so they compare only between sites with like neighbours, and to about 0.03 electron. In our tests an imbalance of under 0.2 electron followed the gradient poorly. In a few test crystals an s electron was worth about −19 mm/s of shift, and a p electron +1."]}, "run_times": {"this_property": ["r²SCAN+rVV10 single point with electric field gradients (9 atoms, 5×5×5 k-mesh): 24 s on 4 vCPUs (Intel Xeon).", "r²SCAN+rVV10 single point (9 atoms, 5×5×5 k-mesh): 27 s on 4 vCPUs (Intel Xeon).", "Together these used 3.4 vCPU-minutes."]}}